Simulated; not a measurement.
{"formula": "ScPS", "space_group": "P4/nmm", "property": "electric field gradients and quadrupole couplings", "method": {"name": "r²SCAN", "program": "dft", "known_error": "In our tests on 74 crystals, 83 quadrupole couplings of various elements lay typically 10% from the measured ones, and within 25% four times in five, though small ones can be far off."}, "notes": ["The gradients are for atoms at rest. Vzz is the tensor's principal value of largest size. A coupling is the size of eQVzz/h, for the isotope's tabulated quadrupole moment Q (Stone, IAEA, INDC(NDS)-0833, 2021)."], "caution": "Some of these results are doubtful; see the notes after them.", "structure": {"origin_choice": 2, "cell": {"a": 3.517, "c": 8.074}, "sites": [["Sc", "2c", 0.25, 0.25, 0.2785], ["P", "2a", 0.75, 0.25, 0], ["S", "2c", 0.25, 0.25, 0.6254]], "relaxed_in": "r²SCAN", "starting_structure": "a calculated one from the Alexandria database"}, "values": {"sites": {"Sc": {"Vzz_1e21_V_per_m2": 1.82, "asymmetry": 0.0, "Vzz_axis": "along c (towards a neighbouring S)", "isotope": "45Sc", "quadrupole_coupling_size_MHz": 9.66, "highest_NQR_line_MHz": 2.07}, "P": {"Vzz_1e21_V_per_m2": -12.4, "asymmetry": 0.0}, "S": {"Vzz_1e21_V_per_m2": -2.04, "asymmetry": 0.0, "isotope": "33S", "quadrupole_coupling_size_MHz": 3.43, "highest_NQR_line_MHz": 1.71}}}, "ground_state": {"method": "r²SCAN", "program": "dft", "energy_above_hull_meV_per_atom": 45, "magnetic_order": "none"}, "notes_on_the_results": {"notes": ["At P and S, a coarser mesh of k-points may change the gradient by up to a quarter, or by 0.04 × 10²¹ V/m² where it is small.", "The remaining notes are on the crystal's structure and ground state.", "Another structure of this formula, one built by analogy with a form of YPS, in space group Cmce, lies 14 meV per atom below the crystal."]}, "run_times": {"this_property": ["r²SCAN single point with electric field gradients (6 atoms, 3,920 k-points): 7 s on 16 vCPUs (AMD EPYC).", "r²SCAN single point with electric field gradients (6 atoms, 1,960 k-points): 14 s on 4 vCPUs (AMD EPYC).", "Together these used 2.8 vCPU-minutes."]}}